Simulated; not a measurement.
{"material": "TiGa₃ on β-Ga₂O₃(100)", "family": "contacts to zinc oxide and gallium oxide", "design": {"semiconductor": "beta-Ga2O3", "face": "(100)", "contact": "TiGa3"}, "name": "TiGa₃ on β-Ga₂O₃(100)", "semiconductor": "beta-Ga2O3", "semiconductor_face": "(100)", "contact": "TiGa3", "contact_structure": "relaxed from COD 1533859", "contact_space_group": "I4/mmm", "spin": "none, so any magnetic order is left out", "terminating_element": null, "segregated_element": null, "method": "Periodic cells of alternating semiconductor and contact, each with two interfaces and its own orientation of the contact, which takes the strain. The learned potential PET-MAD chose each cell's endings and arrangement. The DFT code then relaxed all but the semiconductor's middle in r²SCAN (PAW, 480 eV). A barrier joins r²SCAN's Fermi level to the bulk's HSE06 band edges through the electrostatic potential in that middle. It and the interface energy are means of the cell's two interfaces. The interface energy is against the bulk semiconductor and the strained contact, whose strain energy is the learned potential's, at the chemical potentials given, which are in the middle of any range that is left free, and against the pure element for any added atoms. That with no reservoir has each cell at the potentials that favour it least, of those that the two crystals allow. A relaxation has settled once its forces are under 0.12 eV/Å and the next step promises under 0.03 eV, or once they are under 0.35 eV/Å and two steps have gained under 0.03 eV.", "check_against_measurements": {"summary": "This method failed its comparison with measurements on such contacts. Against published electron barriers of 28 contacts on ZnO and β-Ga₂O₃, it was 0.57 eV off (root mean square), and 0.28 eV too low on average. The difference between two contacts was 0.75 eV off, which is worse than the 0.25 eV of predicting none, as it makes barriers vary with the metal far more than measured ones do. Compounds and interface energies are unchecked. That comparison came before the search was made to favour stoichiometric faces, and a rerun of most of its cases was still worse than predicting none. The calculated gaps of ZnO and β-Ga₂O₃ are only 2.50 and 4.19 eV, against a measured 3.35 (as quoted in Allen's thesis, University of Canterbury, 2008) and 4.88 (as quoted by Mock et al., Physical Review B 96, 245205, 2017), so hole barriers are probably too low. So these values are this method's, and aren't known to be a real contact's.", "properties": {}}, "notes": ["every interface is clean and at 0 K; the search lets the outer 3 to 4 Å of each crystal mix, which for a reactive metal can take up most or all of the contact, as that may be only 11 Å thick", "the search is short and can miss the lowest arrangement, and the barriers have no image lowering or band bending", "the k-mesh is shifted to leave out the zone's centre, so states at a band's very edge aren't sampled; a negative barrier means that the Fermi level lies in the band, and its size is rough", "in choosing the cells, any more or less O than a stoichiometric face has was priced at whichever end of the semiconductor's range of chemical potentials favours it least"], "caution": "Some of these results are doubtful; see the notes after them.", "electron_barrier_eV": 0.09, "hole_barrier_eV": 4.1, "hse06_band_gap_eV": 4.19, "interface_energy_J_per_m2": 0.92, "interface_energy_with_no_reservoir_J_per_m2": 1.52, "values_are": "means over the cells", "cells_without_a_result": 0, "barrier_standard_error_eV": 0.27, "barrier_standard_error_is": "from the 0.27 eV by which such a contact's cells usually scatter", "chemical_potentials_against_the_elements_eV": {"Ga": -0.27, "O": -3.3, "Ti": -0.8}, "cells": [{"contact_face": "(001)", "contact_strains_percent": [2.2, -2.3], "area_angstrom2": 70.6, "formula": "Ga112O103Ti21", "electron_barrier_eV": 0.09, "hole_barrier_eV": 4.1, "interface_energy_J_per_m2": 0.92, "k_mesh": [4, 4, 1], "largest_force_eV_per_angstrom": 0.094, "relaxation_settled": true, "thickest_mixed_layer_angstrom": 1.9, "contact_atoms": 66, "contact_atoms_over_3.6_angstrom_from_the_semiconductors": 40, "structure_from_the_learned_potential": {"lattice_angstrom": [[6.077, 5.808, 0.0], [-6.077, 5.808, 0.0], [4.231, 0.765, 40.939]], "species": ["Ga", "Ga", "Ga", "Ga", "Ga", "Ga", "Ga", "Ga", "Ga", "Ga", "Ga", "Ga", "Ga", "Ti", "Ga", "Ti", "Ti", "Ti", "Ti", "O", "O", "O", "O", "O", "Ti", "Ga", "Ga", "O", "Ga", "O", "O", "Ga", "Ga", "Ga", "Ga", "O", "O", "O", "O", "O", "O", "O", "O", "Ga", "Ga", "Ga", "Ga", "Ga", "Ga", "Ga", "Ga", "O", "O", "O", "O", "O", "O", "O", "O", "O", "O", "O", "O", "O", "O", "O", "O", "Ga", "Ga", "Ga", "Ga", "Ga", "Ga", "Ga", "Ga", "O", "O", "O", "O", "O", "O", "O", "O", "Ga", "Ga", "Ga", "Ga", "Ga", "Ga", "Ga", "Ga", "O", "O", "O", "O", "O", "O", "O", "O", "O", "O", "O", "O", "O", "O", "O", "O", "Ga", "Ga", "Ga", "Ga", "Ga", "Ga", "Ga", "Ga", "O", "O", "O", "O", "O", "O", "O", "O", "Ga", "Ga", "Ga", "Ga", "Ga", "Ga", "Ga", "Ga", "O", "O", "O", "O", "O", "O", "O", "O", "O", "O", "O", "O", "O", "O", "O", "O", "Ga", "Ga", "Ga", "Ga", "Ga", "Ga", "Ga", "Ga", "O", "O", "O", "O", "O", "O", "O", "O", "Ga", "Ga", "Ga", "Ga", "Ga", "Ga", "Ga", "O", "Ga", "O", "O", "O", "O", "O", "O", "O", "O", "O", "Ti", "Ga", "O", "Ti", "O", "O", "O", "O", "Ga", "Ti", "Ga", "Ga", "Ti", "Ti", "Ga", "Ga", "Ga", "Ga", "Ga", "Ga", "Ga", "Ga", "Ga", "Ga", "Ga", "Ti", "Ti", "Ti", "Ti", "Ti", "Ga", "Ga", "Ga", "Ga", "Ga", "Ga", "Ga", "Ga", "Ga", "Ga", "Ga", "Ga", "Ga", "Ga", "Ga", "Ti", "Ti", "Ti", "Ti", "Ti", "Ga", "Ga", "Ga", "Ga", "Ga"], "cartesian_positions_angstrom": [[-2.133, 6.651, -15.546], [0.406, 7.749, -15.431], [-0.91, 4.25, -15.428], [2.767, 3.096, -15.419], [1.568, 5.411, -15.411], [-4.468, 5.434, -15.409], [-0.881, 10.026, -15.392], [0.359, 1.991, -15.394], [2.764, 8.877, -15.294], [3.896, 6.551, -15.25], [-0.219, 0.227, -13.53], [-2.415, 5.103, -13.387], [-1.16, 7.916, -13.325], [-1.481, 2.544, -13.26], [0.87, 4.014, -13.272], [1.1, 9.63, -13.213], [-3.924, 7.352, -13.228], [3.576, 4.503, -13.171], [1.889, 7.047, -13.125], [1.885, 7.125, -11.158], [1.559, 1.532, -11.151], [4.34, 4.425, -11.154], [-1.425, 1.725, -11.129], [1.626, 10.102, -11.099], [-3.061, 2.984, -10.949], [-0.197, 8.758, -10.992], [2.984, 2.912, -10.889], [-1.598, 7.424, -10.877], [0.026, 2.985, -10.802], [-1.522, 4.244, -10.863], [1.499, 4.193, -10.791], [4.548, 5.951, -10.105], [-4.55, 5.841, -10.051], [-1.52, 5.853, -9.937], [1.577, 5.782, -9.906], [-0.013, 0.04, -9.086], [0.005, 8.759, -9.063], [-3.077, 5.841, -8.985], [0.027, 5.932, -8.978], [3.121, 5.896, -8.962], [3.017, 8.662, -8.956], [3.026, 2.895, -8.947], [-0.01, 2.836, -8.899], [-1.505, 8.729, -7.925], [1.484, 8.727, -7.9], [1.526, 2.918, -7.854], [-1.544, 2.912, -7.856], [-0.004, 11.552, -7.053], [-3.052, 5.744, -7.034], [3.065, 5.734, -7.024], [0.002, 5.76, -7.023], [-1.524, 4.545, -7.05], [1.527, 4.551, -7.042], [-4.577, 4.529, -7.042], [4.583, 4.513, -7.022], [-1.511, 7.159, -6.928], [1.509, 7.162, -6.912], [-4.563, 7.138, -6.902], [4.566, 7.139, -6.894], [-3.032, 5.956, -5.08], [0.003, 0.148, -5.076], [-0.004, 5.957, -5.073], [3.034, 5.956, -5.077], [-3.038, 8.578, -4.931], [0.0, 2.77, -4.931], [0.0, 8.578, -4.931], [3.038, 8.578, -4.931], [-1.519, 7.369, -4.864], [1.519, 1.561, -4.864], [1.519, 7.369, -4.864], [-1.519, 1.561, -4.864], [-3.038, 4.38, -4.054], [0.0, 10.188, -4.054], [0.0, 4.38, -4.054], [3.038, 4.38, -4.054], [-1.519, 4.423, -3.02], [-4.557, 4.423, -3.02], [1.519, 4.423, -3.02], [4.557, 4.423, -3.02], [-1.519, 7.234, -2.931], [-4.557, 7.234, -2.931], [1.519, 7.234, -2.931], [4.557, 7.234, -2.931], [0.0, 7.276, -1.897], [-3.038, 7.276, -1.897], [3.038, 7.276, -1.897], [0.0, 1.469, -1.897], [-1.519, 4.288, -1.087], [1.519, 10.096, -1.087], [1.519, 4.288, -1.087], [-1.519, 10.096, -1.087], [0.0, 3.079, -1.02], [-3.038, 3.079, -1.02], [3.038, 3.079, -1.02], [0.0, 8.886, -1.02], [0.0, 5.69, -0.913], [-3.038, 5.69, -0.913], [3.038, 5.69, -0.913], [0.0, 11.498, -0.913], [-1.519, 4.504, 0.913], [-4.557, 4.504, 0.913], [1.519, 4.504, 0.913], [4.557, 4.504, 0.913], [-1.519, 7.116, 1.02], [-4.557, 7.116, 1.02], [1.519, 7.116, 1.02], [4.557, 7.116, 1.02], [0.0, 5.907, 1.087], [-3.038, 5.907, 1.087], [3.038, 5.907, 1.087], [0.0, 0.099, 1.087], [-1.519, 2.918, 1.897], [1.519, 8.726, 1.897], [1.519, 2.918, 1.897], [-1.519, 8.726, 1.897], [0.0, 2.961, 2.931], [-3.038, 2.961, 2.931], [3.038, 2.961, 2.931], [0.0, 8.769, 2.931], [0.0, 5.772, 3.02], [-3.038, 5.772, 3.02], [3.038, 5.772, 3.02], [0.0, 11.58, 3.02], [1.519, 5.814, 4.054], [-1.519, 5.814, 4.054], [4.557, 5.814, 4.054], [-4.557, 5.814, 4.054], [0.0, 2.826, 4.864], [3.038, 8.634, 4.864], [-3.038, 8.634, 4.864], [0.0, 8.634, 4.864], [1.519, 1.616, 4.931], [-1.519, 1.616, 4.931], [-1.519, 7.424, 4.931], [1.519, 7.424, 4.931], [1.521, 4.234, 5.075], [-1.516, 4.237, 5.082], [-1.52, 10.042, 5.075], [1.516, 10.045, 5.078], [-3.042, 3.066, 6.895], [-0.006, 8.856, 6.913], [0.015, 3.039, 6.913], [3.035, 3.022, 6.925], [3.034, 5.618, 7.02], [-0.013, 5.642, 7.026], [0.015, 11.456, 7.028], [-3.043, 5.665, 7.049], [4.564, 4.434, 7.032], [1.508, 4.426, 7.039], [-4.553, 4.452, 7.047], [-1.528, 4.45, 7.05], [3.038, 7.264, 7.78], [-0.03, 7.264, 7.849], [0.043, 1.456, 7.858], [-3.025, 7.269, 7.916], [1.525, 7.3, 8.843], [4.558, 7.28, 8.837], [-1.513, 7.284, 8.99], [-4.544, 7.269, 9.015], [-1.519, 10.112, 9.004], [1.499, 4.288, 9.02], [-1.535, 4.349, 9.034], [-4.559, 4.374, 9.057], [3.034, 4.492, 9.972], [-0.013, 10.059, 10.026], [-0.016, 4.374, 10.052], [-3.045, 4.328, 10.069], [1.554, 7.265, 10.731], [4.476, 7.346, 10.706], [1.459, 1.707, 10.881], [3.049, 6.044, 10.947], [-1.348, 7.158, 10.909], [-0.116, 2.756, 10.993], [0.04, 8.49, 11.021], [5.913, 5.893, 11.031], [0.126, 5.931, 11.05], [3.017, 8.547, 11.029], [-2.879, 5.918, 11.1], [2.99, 2.959, 11.119], [-4.517, 4.484, 12.754], [-4.578, 7.096, 12.786], [-0.029, 11.338, 12.917], [-2.672, 9.012, 12.959], [-1.834, 7.326, 13.043], [-3.186, 5.801, 13.085], [-1.322, 10.182, 13.244], [-0.898, 1.306, 13.599], [2.491, 6.211, 13.738], [1.908, 3.542, 13.954], [1.961, 8.988, 14.357], [0.609, 2.192, 14.572], [-1.467, 4.211, 14.606], [-0.362, 7.509, 14.539], [1.339, 5.228, 14.735], [3.732, 6.938, 14.85], [-4.54, 5.61, 15.451], [-1.524, 8.509, 16.717], [3.291, 4.972, 16.775], [-1.501, 2.777, 16.891], [2.095, 7.337, 16.926], [5.641, 6.248, 16.892], [-0.261, 6.162, 16.895], [-3.903, 7.507, 16.959], [-2.611, 5.079, 17.022], [0.831, 9.577, 16.983], [0.878, 3.857, 16.991], [0.353, 7.936, 19.021], [-4.546, 5.614, 19.001], [3.974, 6.764, 19.027], [2.792, 3.292, 19.027], [-0.891, 4.441, 19.076], [-2.068, 6.799, 19.052], [-0.902, 10.241, 19.022], [1.555, 5.6, 19.001], [0.339, 2.133, 19.055], [2.765, 9.097, 19.111], [-0.268, 6.195, 21.198], [0.938, 9.693, 21.196], [3.356, 5.018, 21.194], [-3.926, 7.347, 21.204], [-1.477, 2.712, 21.202], [-1.505, 8.52, 21.221], [5.804, 6.188, 21.193], [2.149, 7.349, 21.194], [0.941, 3.868, 21.224], [-2.7, 5.041, 21.232], [2.792, 9.097, 23.376], [-2.12, 6.772, 23.407], [0.329, 2.113, 23.375], [-0.91, 10.279, 23.394], [1.541, 5.598, 23.386], [0.322, 7.948, 23.315], [-4.535, 5.598, 23.406], [3.972, 6.774, 23.279], [2.742, 3.271, 23.434], [-0.87, 4.454, 23.399]]}, "structure_relaxed_in_r2scan": {"lattice_angstrom": [[6.077, 5.808, 0.0], [-6.077, 5.808, 0.0], [4.193, 0.684, 40.882]], "species": ["Ga", "Ga", "Ga", "Ga", "Ga", "Ga", "Ga", "Ga", "Ga", "Ga", "Ga", "Ga", "Ga", "Ti", "Ga", "Ti", "Ti", "Ti", "Ti", "O", "O", "O", "O", "O", "Ti", "Ga", "Ga", "O", "Ga", "O", "O", "Ga", "Ga", "Ga", "Ga", "O", "O", "O", "O", "O", "O", "O", "O", "Ga", "Ga", "Ga", "Ga", "Ga", "Ga", "Ga", "Ga", "O", "O", "O", "O", "O", "O", "O", "O", "O", "O", "O", "O", "O", "O", "O", "O", "Ga", "Ga", "Ga", "Ga", "Ga", "Ga", "Ga", "Ga", "O", "O", "O", "O", "O", "O", "O", "O", "Ga", "Ga", "Ga", "Ga", "Ga", "Ga", "Ga", "Ga", "O", "O", "O", "O", "O", "O", "O", "O", "O", "O", "O", "O", "O", "O", "O", "O", "Ga", "Ga", "Ga", "Ga", "Ga", "Ga", "Ga", "Ga", "O", "O", "O", "O", "O", "O", "O", "O", "Ga", "Ga", "Ga", "Ga", "Ga", "Ga", "Ga", "Ga", "O", "O", "O", "O", "O", "O", "O", "O", "O", "O", "O", "O", "O", "O", "O", "O", "Ga", "Ga", "Ga", "Ga", "Ga", "Ga", "Ga", "Ga", "O", "O", "O", "O", "O", "O", "O", "O", "Ga", "Ga", "Ga", "Ga", "Ga", "Ga", "Ga", "O", "Ga", "O", "O", "O", "O", "O", "O", "O", "O", "O", "Ti", "Ga", "O", "Ti", "O", "O", "O", "O", "Ga", "Ti", "Ga", "Ga", "Ti", "Ti", "Ga", "Ga", "Ga", "Ga", "Ga", "Ga", "Ga", "Ga", "Ga", "Ga", "Ga", "Ti", "Ti", "Ti", "Ti", "Ti", "Ga", "Ga", "Ga", "Ga", "Ga", "Ga", "Ga", "Ga", "Ga", "Ga", "Ga", "Ga", "Ga", "Ga", "Ga", "Ti", "Ti", "Ti", "Ti", "Ti", "Ga", "Ga", "Ga", "Ga", "Ga"], "cartesian_positions_angstrom": [[-2.126, 6.682, -15.547], [0.419, 7.806, -15.403], [-0.892, 4.3, -15.388], [2.784, 3.164, -15.382], [1.584, 5.477, -15.406], [-4.498, 5.479, -15.378], [-0.861, 10.127, -15.376], [0.358, 2.021, -15.353], [2.771, 8.949, -15.277], [3.947, 6.611, -15.24], [-0.21, 0.281, -13.421], [-2.498, 5.16, -13.438], [-1.23, 8.068, -13.485], [-1.507, 2.648, -13.145], [0.895, 3.995, -13.35], [1.114, 9.651, -13.126], [-3.895, 7.426, -13.181], [3.556, 4.533, -13.1], [2.025, 7.147, -13.188], [1.982, 7.021, -11.213], [1.499, 1.568, -11.063], [4.284, 4.455, -11.106], [-1.386, 1.723, -11.082], [1.721, 10.176, -11.092], [-3.107, 2.941, -10.97], [-0.24, 8.71, -11.046], [2.958, 2.929, -10.882], [-1.643, 7.408, -10.823], [0.035, 2.959, -10.691], [-1.484, 4.196, -10.928], [1.454, 4.176, -10.706], [4.552, 5.958, -10.065], [-4.54, 5.848, -10.02], [-1.525, 5.796, -9.983], [1.575, 5.786, -9.899], [-0.007, 0.039, -9.028], [0.008, 8.75, -9.038], [-3.053, 5.814, -8.949], [0.01, 5.912, -8.961], [3.11, 5.912, -8.917], [3.018, 8.669, -8.905], [3.019, 2.902, -8.898], [-0.022, 2.84, -8.799], [-1.497, 8.721, -7.935], [1.481, 8.734, -7.9], [1.534, 2.929, -7.818], [-1.573, 2.917, -7.814], [-0.004, 11.538, -7.052], [-3.048, 5.739, -7.03], [3.066, 5.726, -7.015], [-0.003, 5.762, -7.026], [-1.524, 4.539, -6.965], [1.524, 4.552, -6.971], [-4.575, 4.521, -6.985], [4.581, 4.501, -6.985], [-1.511, 7.16, -6.886], [1.5, 7.165, -6.874], [-4.556, 7.135, -6.862], [4.561, 7.132, -6.846], [-3.034, 5.965, -5.041], [0.001, 0.155, -5.038], [-0.003, 5.967, -5.035], [3.034, 5.963, -5.038], [-3.038, 8.578, -4.931], [0.0, 2.77, -4.931], [0.0, 8.578, -4.931], [3.038, 8.578, -4.931], [-1.519, 7.369, -4.864], [1.519, 1.561, -4.864], [1.519, 7.369, -4.864], [-1.519, 1.561, -4.864], [-3.038, 4.38, -4.054], [0.0, 10.188, -4.054], [0.0, 4.38, -4.054], [3.038, 4.38, -4.054], [-1.519, 4.423, -3.02], [-4.557, 4.423, -3.02], [1.519, 4.423, -3.02], [4.557, 4.423, -3.02], [-1.519, 7.234, -2.931], [-4.557, 7.234, -2.931], [1.519, 7.234, -2.931], [4.557, 7.234, -2.931], [0.0, 7.276, -1.897], [-3.038, 7.276, -1.897], [3.038, 7.276, -1.897], [0.0, 1.469, -1.897], [-1.519, 4.288, -1.087], [1.519, 10.096, -1.087], [1.519, 4.288, -1.087], [-1.519, 10.096, -1.087], [0.0, 3.079, -1.02], [-3.038, 3.079, -1.02], [3.038, 3.079, -1.02], [0.0, 8.886, -1.02], [0.0, 5.69, -0.913], [-3.038, 5.69, -0.913], [3.038, 5.69, -0.913], [0.0, 11.498, -0.913], [-1.519, 4.504, 0.913], [-4.557, 4.504, 0.913], [1.519, 4.504, 0.913], [4.557, 4.504, 0.913], [-1.519, 7.116, 1.02], [-4.557, 7.116, 1.02], [1.519, 7.116, 1.02], [4.557, 7.116, 1.02], [0.0, 5.907, 1.087], [-3.038, 5.907, 1.087], [3.038, 5.907, 1.087], [0.0, 0.099, 1.087], [-1.519, 2.918, 1.897], [1.519, 8.726, 1.897], [1.519, 2.918, 1.897], [-1.519, 8.726, 1.897], [0.0, 2.961, 2.931], [-3.038, 2.961, 2.931], [3.038, 2.961, 2.931], [0.0, 8.769, 2.931], [0.0, 5.772, 3.02], [-3.038, 5.772, 3.02], [3.038, 5.772, 3.02], [0.0, 11.58, 3.02], [1.519, 5.814, 4.054], [-1.519, 5.814, 4.054], [4.557, 5.814, 4.054], [-4.557, 5.814, 4.054], [0.0, 2.826, 4.864], [3.038, 8.634, 4.864], [-3.038, 8.634, 4.864], [0.0, 8.634, 4.864], [1.519, 1.616, 4.931], [-1.519, 1.616, 4.931], [-1.519, 7.424, 4.931], [1.519, 7.424, 4.931], [1.521, 4.225, 5.034], [-1.517, 4.229, 5.043], [-1.518, 10.033, 5.037], [1.518, 10.035, 5.038], [-3.044, 3.066, 6.855], [-0.005, 8.854, 6.871], [0.014, 3.045, 6.868], [3.041, 3.027, 6.881], [3.041, 5.63, 6.941], [-0.012, 5.656, 6.961], [0.019, 11.465, 6.958], [-3.046, 5.671, 6.983], [4.57, 4.44, 7.034], [1.511, 4.44, 7.028], [-4.554, 4.453, 7.051], [-1.528, 4.459, 7.051], [3.035, 7.259, 7.767], [-0.03, 7.263, 7.848], [0.044, 1.454, 7.837], [-3.02, 7.264, 7.897], [1.528, 7.296, 8.807], [4.558, 7.285, 8.781], [-1.513, 7.283, 8.942], [-4.543, 7.283, 8.949], [-1.501, 10.126, 8.969], [1.508, 4.318, 8.96], [-1.545, 4.358, 8.989], [-4.566, 4.369, 9.012], [3.04, 4.466, 9.954], [-0.001, 10.087, 10.048], [-0.012, 4.373, 10.014], [-3.058, 4.349, 10.068], [1.56, 7.265, 10.726], [4.495, 7.333, 10.676], [1.468, 1.648, 10.859], [3.049, 6.041, 10.867], [-1.369, 7.149, 10.922], [-0.094, 2.756, 10.898], [0.029, 8.466, 10.932], [5.911, 5.957, 10.944], [0.122, 5.935, 10.98], [3.04, 8.531, 10.937], [-2.902, 5.961, 11.007], [2.998, 2.944, 11.056], [-4.548, 4.539, 12.375], [-4.573, 7.133, 12.727], [-0.019, 11.308, 12.893], [-2.695, 8.967, 12.93], [-1.87, 7.274, 12.966], [-3.295, 5.665, 13.087], [-1.33, 10.136, 13.12], [-0.874, 1.306, 13.535], [2.507, 6.336, 13.661], [1.874, 3.619, 13.844], [2.404, 9.128, 14.798], [0.619, 2.253, 14.45], [-1.263, 4.338, 14.552], [-0.495, 7.247, 14.446], [1.401, 5.317, 14.656], [3.794, 6.921, 14.825], [-4.694, 5.593, 15.366], [-1.484, 8.465, 16.592], [3.278, 4.936, 16.687], [-1.479, 2.781, 16.852], [2.062, 7.3, 16.902], [5.604, 6.195, 16.877], [-0.262, 6.119, 16.932], [-3.873, 7.496, 16.803], [-2.652, 5.071, 16.974], [0.821, 9.565, 17.004], [0.876, 3.833, 16.895], [0.319, 7.913, 19.001], [-4.544, 5.615, 18.984], [3.947, 6.74, 18.972], [2.769, 3.274, 18.971], [-0.904, 4.426, 19.064], [-2.093, 6.786, 18.967], [-0.928, 10.222, 18.973], [1.535, 5.57, 19.012], [0.326, 2.121, 18.978], [2.747, 9.076, 18.991], [-0.301, 6.181, 21.18], [0.913, 9.664, 21.158], [3.332, 5.011, 21.179], [-3.957, 7.323, 21.168], [-1.516, 2.685, 21.162], [-1.549, 8.505, 21.191], [5.772, 6.172, 21.154], [2.137, 7.335, 21.17], [0.912, 3.845, 21.212], [-2.732, 5.011, 21.192], [2.754, 9.078, 23.362], [-2.142, 6.762, 23.376], [0.29, 2.095, 23.368], [-0.919, 10.256, 23.373], [1.524, 5.584, 23.369], [0.289, 7.923, 23.288], [-4.556, 5.592, 23.34], [3.952, 6.753, 23.317], [2.711, 3.251, 23.41], [-0.899, 4.443, 23.356]]}}], "notes_on_the_results": {"notes": ["in cell 1 one or more of the contact's atoms have at least four O neighbours, as in their oxide, which the mixed layer's thickness can miss; the barrier is that of this reacted interface", "at electron barriers under 0.31 eV the Fermi level is inside r²SCAN's own conduction band, whose electrons may hold the barrier up", "in its cell the two crystals have mixed, so the interface isn't abrupt: the barrier there is that of the mixed layer found, and not of the contact's own crystal and face, and the interface energy includes the heat of that reaction, as far as this thin cell and short search let it go", "the search could add or remove atoms at the chemical potentials given, as if from a reservoir, and the interface energy includes what that gained; had the two crystals been their only source, with pure elements left over, the same cells would give 1.52 J/m², or less if those elements reacted in turn", "the valence edge is the highest level on the k-mesh, without spin–orbit coupling, so the gap and the hole barrier may be a little over this method's converged values"]}, "run_times": ["structure search with the learned potential PET-MAD (236 atoms): 1,395 s on 16 vCPUs (AMD EPYC).", "r²SCAN relaxation (236 atoms): 1,128 s on 16 vCPUs (Intel Xeon).", "r²SCAN single point (236 atoms): 779 s on 60 vCPUs (AMD EPYC)."]}